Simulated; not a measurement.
{"formula": "Zr2InC", "space_group": "P6_3/mmc", "property": "the elastic constants, and the bulk, shear and Young's moduli", "method": {"name": "small strains, starting from the crystal as relaxed in vdW-DF3-opt2", "program": "VASP 6.6.1", "run_in": "vdW-DF3-opt2", "as_run": ["VASP strained the relaxed crystal, in vdW-DF3-opt2."], "in_general": "The cell is strained slightly along each independent direction, its atoms are relaxed, and the elastic constants are read from the stresses, in the ground state's own method and magnetic order. The moduli are Hill's means for a dense polycrystal at 0 K. They say how a perfect crystal gives at first, and nothing of when it yields or breaks. Our DFT code, VASP or ABINIT gives the forces and stresses, and our own scripts fit the constants to them. Outside our DFT code they also relax the atoms, and they correct VASP's stress for its cutoff."}, "notes": ["VASP strained the relaxed crystal, in vdW-DF3-opt2."], "structure": {"cell": {"a": 3.347, "c": 14.982}, "sites": [["Zr", "4f", "1/3", "2/3", 0.5824], ["In", "2c", "1/3", "2/3", 0.25], ["C", "2a", 0, 0, 0]], "relaxed_in": "vdW-DF3-opt2", "starting_structure": "a calculated one from the Materials Project"}, "values": {"bulk_modulus_in_GPa": 125, "shear_modulus_in_GPa": 86, "Young's_modulus_in_GPa": 210}, "notes_on_the_results": {"notes": ["Elastic constants in GPa (atoms relaxed under strains of about 2%, x along a and y in the plane of a and b): C₁₁ = 259, C₁₂ = 66.1, C₁₃ = 63.2, C₃₃ = 225, C₄₄ = 76.2.", "A polycrystal, by Hill's mean: bulk modulus 125 GPa, shear modulus 85.9 GPa, Young's modulus 210 GPa, Poisson's ratio 0.22."]}, "run_times": {"this_calculation": ["The learned potential PET-OMat, finite-difference Hessian to precondition DFT's relaxation, 4 runs (8 atoms): 10 to 11 s each on 4 vCPUs (AMD EPYC), summing to 41 s.", "VASP, vdW-DF3-opt2 relaxation in a fixed cell for the elastic constants, 4 runs (8 atoms, 2,000 k-points): from 7.6 min (3 steps) to 47 min (4 steps) on 16 vCPUs (Intel Xeon), summing to 1.8 h.", "Together these used 29 vCPU-hours."]}}